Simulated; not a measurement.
{"formula": "KClO3", "space_group": "P2_1/m", "property": "the cohesive energy", "method": {"name": "diffusion Monte Carlo on cohesion, starting from the crystal as relaxed in r²SCAN", "program": "QMCPACK 4.4.0; Quantum ESPRESSO 7.5", "as_run": ["QMCPACK calculated the energy by diffusion Monte Carlo, with the nodes of LDA's orbitals, for the structure that r²SCAN relaxed, and moved no atom."], "by_quantity": ["cohesive energy: diffusion Monte Carlo"], "in_general": "Fixed-node diffusion Monte Carlo on LDA's orbitals with ccECP pseudopotentials, extrapolated from two supercells and two time steps, without vibrations or spin–orbit coupling. In our tests this set-up missed twelve simple crystals' measurements without zero-point energy (Goldzak et al., 2022) by 0.05 eV per atom on average and 0.12 at most. r²SCAN's average was 0.06. This set-up missed some compounds of Ti or later groups' metals by up to 0.8. Quantum ESPRESSO gives the crystal's orbitals and size corrections, and QMCPACK its energy. The free atoms are QMCPACK's on PySCF's orbitals, or PySCF's alone for H, Li, Be, Na and Mg. Our own scripts extrapolate the energies.", "caveats": ["The error is that of the walks' statistics and of the extrapolation from two supercells to an endless crystal, with an allowance for the fixed nodes and the pseudopotentials. That allowance, 0.06 eV per atom, mostly cancels between two forms of one formula. But a run scatters by about 0.02, or about its statistical error where that is larger, and such scatter doesn't cancel."]}, "notes": ["QMCPACK calculated the energy by diffusion Monte Carlo, with the nodes of LDA's orbitals, for the structure that r²SCAN relaxed, and moved no atom.", "The error is that of the walks' statistics and of the extrapolation from two supercells to an endless crystal, with an allowance for the fixed nodes and the pseudopotentials. That allowance, 0.06 eV per atom, mostly cancels between two forms of one formula. But a run scatters by about 0.02, or about its statistical error where that is larger, and such scatter doesn't cancel. The statistical error is a chosen aim, which longer walks would lower."], "caution": "Some of these results are doubtful; see the notes after them.", "structure": {"cell": {"a": 4.657, "b": 5.57, "c": 6.904, "beta": 107.95}, "sites": [["K", "2e", 0.1481, 0.25, 0.2896], ["Cl", "2e", 0.4469, 0.25, 0.8259], ["O", "2e", 0.7829, 0.25, 0.8808], ["O", "4f", 0.3385, 0.0351, 0.6949]], "relaxed_in": "r²SCAN", "starting_structure": "a measured one from the Crystallography Open Database"}, "values": {"cohesive_energy_by_diffusion_Monte_Carlo_in_eV_per_atom": 2.78, "correction_by_diffusion_Monte_Carlo_to_the_cohesive_energy_in_eV_per_atom": -0.16}, "notes_on_the_results": {"notes": ["Cohesive energy by diffusion Monte Carlo: 2.78 ± 0.08 eV per atom, from free atoms with the same pseudopotentials, without zero-point motion.", "r²SCAN itself gives 2.94 eV per atom, so the correction by diffusion Monte Carlo is −0.16 ± 0.08.", "The walks were in supercells of 10 and 40 atoms at a time step of 0.025 Ha⁻¹, and in the smaller at 0.05 too. Their cohesive energies were first corrected in LDA, by −0.132 and −0.001 eV per atom for their k-points, and by −0.604 and −0.151 for their size, after Kwee, Zhang and Krakauer (2008). The extrapolation to an endless crystal then changes the larger's by +0.045, and that to no time step by −0.052. The walks' statistics alone give an error of 0.024. In our tests this set-up bound two salts with bonds of Cl to O too weakly, by 0.08 eV per atom, and bonds of Cl to F may be alike, so the cohesive energy of KClO₃ may be too low by about that much."], "on_the_method": {"caveats": ["The walks' statistics alone give an error of 0.024. In our tests this set-up bound two salts with bonds of Cl to O too weakly, by 0.08 eV per atom, and bonds of Cl to F may be alike, so the cohesive energy of KClO₃ may be too low by about that much."], "uncertainty_of_the_calculation": {"cohesive energy": "0.08 eV per atom"}}}, "run_times": {"this_calculation": ["Quantum ESPRESSO, LDA ground states without and with the KZK finite-size correction (10 atoms, 96 k-points, 420 Ry cutoff): 12 min on 16 vCPUs (AMD EPYC)."]}}